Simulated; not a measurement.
{"formula": "W3MoTe2Se6", "space_group": "P-6m2", "property": "electronic permittivity and Born charges", "method": {"name": "HSE06 perturbation theory, with the ions held, on the structure from r²SCAN+rVV10", "program": "dft", "known_error": "In our tests of HSE06 on 19 crystals without moments, the electronic permittivity was typically 2% from the measured one, and at worst 35% too low."}, "notes": ["The indices and the reflectance, at normal incidence, hold well below the gap and above the vibrations, and the polarisability is by Clausius and Mossotti's relation. A single permittivity is a mean over directions, and the single index and the reflectance follow from the mean electronic permittivity. The principal indices are listed lowest first, and the birefringence is their spread.", "Tensors have x along a and y in the plane of a and b, and a Born tensor is that of the atom at its site's listed position, with a row for each direction of the field. An element's sites are numbered in the structure's order.", "The structure's stability wasn't tested in HSE06.", "The values leave out spin–orbit coupling.", "The remaining notes are on the crystal's structure and ground state.", "Without spin–orbit coupling, a narrow gap in r²SCAN+rVV10 of a compound of Sb, Te, Hg or Tl can be too wide as well as too narrow."], "caution": "Some of these results are doubtful; see the notes after them.", "structure": {"cell": {"a": 3.354, "c": 26.874}, "sites": [["W", "1a", 0, 0, 0], ["W", "2h", "1/3", "2/3", 0.2429], ["Mo", "1b", 0, 0, 0.5], ["Te", "2h", "1/3", "2/3", 0.4305], ["Se", "2g", 0, 0, 0.1816], ["Se", "2g", 0, 0, 0.3042], ["Se", "2h", "1/3", "2/3", 0.0613]], "relaxed_in": "r²SCAN+rVV10", "starting_structure": "a calculated one from the Alexandria database"}, "values": {"electronic_permittivity": 12.5, "refractive_index": 3.54, "principal_refractive_indices": [2.558, 3.938, 3.938], "birefringence": 1.38, "reflectance_below_the_gap": 0.313, "electronic_polarisability_Å3_per_formula_unit": 49.6, "electronic_permittivity_tensor": [[15.5, 0, 0], [0, 15.5, 0], [0, 0, 6.54]], "born_charges_e": [{"site": "W1", "mean": -1.02, "tensor": [[-1.18, 0, 0], [0, -1.18, 0], [0, 0, -0.69]]}, {"site": "W2", "mean": -1.03, "tensor": [[-1.19, 0, 0], [0, -1.19, 0], [0, 0, -0.71]]}, {"site": "Mo", "mean": -2.48, "tensor": [[-3.33, 0, 0], [0, -3.33, 0], [0, 0, -0.8]]}, {"site": "Te", "mean": 1.24, "tensor": [[1.66, 0, 0], [0, 1.66, 0], [0, 0, 0.39]]}, {"site": "Se1", "mean": 0.51, "tensor": [[0.59, 0, 0], [0, 0.59, 0], [0, 0, 0.34]]}, {"site": "Se2", "mean": 0.52, "tensor": [[0.59, 0, 0], [0, 0.59, 0], [0, 0, 0.37]]}, {"site": "Se3", "mean": 0.51, "tensor": [[0.59, 0, 0], [0, 0.59, 0], [0, 0, 0.34]]}]}, "ground_state": {"method": "r²SCAN+rVV10", "program": "dft", "energy_above_hull_meV_per_atom": 26, "magnetic_order": "none"}, "notes_on_the_results": {"notes": ["Those differ slightly, which adds to the error of any difference between the runs, and can by itself fail a check.", "The field's k-mesh was a little too coarse. So HSE06's response is corrected by two thirds of the change that r²SCAN shows from that mesh to a converged one, since HSE06's electronic permittivity changed by about that share in our tests. Uncorrected, the mean electronic permittivity is 12.33.", "Where the gap without exact exchange is narrow or closed, as it is here, HSE06's electronic permittivity can be far off.", "The remaining notes are on the crystal's structure and ground state.", "Learned potentials relaxed some other structures of this formula and put them higher, and DFT didn't calculate them, so one may still be lower."]}, "run_times": {"this_property": ["HSE06 single point (12 atoms, 49 k-points): 23 s on 16 vCPUs (AMD EPYC).", "HSE06 DFPT permittivity and Born charges with their ground state (12 atoms, 49 k-points): 11 min on 32 vCPUs (AMD EPYC).", "r²SCAN DFPT permittivity and Born charges with their ground state (12 atoms, 49 k-points): 68 s on 16 vCPUs (AMD EPYC).", "r²SCAN DFPT permittivity and Born charges with their ground state (12 atoms, 162 k-points, further k-points of its own for the field's response): 39 s on 16 vCPUs (AMD EPYC).", "Together these used 6.4 vCPU-hours."]}}